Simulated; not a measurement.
{"formula": "Pd2Pt5Ga", "space_group": "Pbam", "property": "optical response and colour of a metal", "method": {"name": "r²SCAN", "program": "dft", "known_error": "In our tests on 21 metals, its reflectance near 633 nm missed the measured one by 4 percentage points in the median, but by 19 to 28 in copper, TiN and AuAl₂, and in an earlier test by 38 in VN."}, "notes": ["The spectrum is that of independent particles, without local fields or spin–orbit coupling. The free electrons' damping isn't calculated, but taken as 0.1 eV. The transitions between bands are smeared by 0.1 eV, and their lifetimes, which would smooth peaks and dips, are left out.", "A reflectance is a flat surface's at normal incidence, and the colour is that of its mirror reflection in daylight. They and ε are means over polarisations. The film is free-standing and has that mean ε, and the sunlight is AM1.5G. The sphere is far smaller than the wavelength, and a value for a range is a mean over photon energy.", "The lowest plasmon is taken as the first energy at which ε₁ rises through zero with an ε₂ under 2, or under 5 if that zero is sharp."], "structure": {"cell": {"a": 5.5, "b": 10.987, "c": 3.978}, "sites": [["Pd", "4g", 0.22, 0.385, 0], ["Pt", "2b", 0, 0, 0.5], ["Pt", "4g", 0.2224, 0.1312, 0], ["Pt", "4h", 0.0263, 0.7444, 0.5], ["Ga", "2d", 0, 0.5, 0.5]], "relaxed_in": "r²SCAN", "starting_structure": "a calculated one from the Alexandria database"}, "values": {"unscreened_plasma_energy_of_free_electrons_eV": 3.69, "least_unscreened_plasma_energy_over_polarisations_eV": 3.0, "polarisation_of_plasmon_and_onset": "along a", "lowest_plasmon_eV": null, "interband_onset_eV": null, "reflectance_percent": {"450 nm": 64, "550 nm": 68, "633 nm": 71, "650 nm": 72}, "permittivity_at_633_nm": {"ε1": -17, "ε2": 24}, "interband_ε2": {"0.5 eV": 153, "0.75 eV": 103, "1 eV": 66, "1.25 eV": 48, "1.5 eV": 36, "2 eV": 23, "3 eV": 12, "5 eV": 5.6}, "plasmonic_quality_−ε1/ε2_at_633_nm": 0.7, "colour_CIELAB": {"L*": 86, "a*": 0, "b*": 4, "C*": 4}, "sunlight_absorbed_by_an_opaque_piece_percent": 28, "daylight_through_a_10_nm_film_percent": 19, "width_of_hyperbolic_range_eV": 0.0, "absorption_of_a_small_sphere_in_water_um2_per_um3": {"400 to 700 nm": 14, "700 to 1350 nm": 2.8}, "mean_interband_ε2_from_800_to_2500_nm": 74}, "ground_state": {"method": "r²SCAN", "program": "dft", "energy_above_hull_meV_per_atom": 12, "magnetic_order": "none"}, "notes_on_the_results": {"notes": ["The free electrons' plasma energy is 3.69 eV (4.2 along a, 3.7 along b and 3.0 along c). The plasmon is given for light polarised along a, where the crystal conducts best. That polarisation's ε₁ first rises through zero at 5.67 eV, but with an ε₂ of 5.2 that is too damped to count as a plasmon. That polarisation has no plasmon up to 24 eV.", "For light polarised along a, the ε₂ of the transitions between bands is already over 1 at 0.3 eV, the lowest energy that is looked at, so no onset is given.", "At 633 nm, depending on the polarisation, it reflects 69% along a, 72% along b and 73% along c, a contrast of 4 points.", "The absorption of a small sphere of it in water has no strong, clear peak between 0.5 and 5 eV, but rises to 85 μm² per μm³ by 5 eV. The sphere's plasmon needs ε₁ near −3.5 and a small ε₂.", "From 6.34 eV to 7.38 eV, ε₁ is negative for one polarisation and positive for another, and that is the widest of several such stretches. But to count as hyperbolic it has to be larger in size than ε₂ in both, and no such range is 0.05 eV wide. Within that stretch it comes nearest at 7.09 eV, where ε is −0.35 + 5.3i along a, 0.33 + 5.0i along b and 0.29 + 5.0i along c."]}, "run_times": {"this_property": ["r²SCAN single point with independent-particle optics (16 atoms, 240 k-points, 120-point k-mesh for the optics, 286 bands, k·p interpolation between the k-points): 6.3 min on 4 vCPUs (Intel Xeon)."]}}